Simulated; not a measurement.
{"formula": "La5Ga3", "space_group": "I4/mcm", "property": "plasma frequency and Fermi velocity", "method": {"name": "r²SCAN", "program": "The DFT code and BoltzTraP2 26.3.1", "known_error": "In our tests on 28 metals, its plasma frequencies missed the measured ones by 13% in the median and were mostly too high, most of all in the magnets Fe and FeSn, at 1.7 and 2.6 times the measured."}, "notes": ["BoltzTraP2 interpolated the bands from 728 irreducible k-points. The sums over the Fermi surface are at 300 K, without spin–orbit coupling. The plasma frequency is Drude's, unscreened. All electrons are taken to have one mean free path λ, which isn't calculated. Correlations that make electrons heavier are left out.", "These are the figures of the magnetic order that is given, and can change much with that order."], "caution": "The crystal's structure or ground state is in some doubt; see the notes after the results.", "values": {"plasma_frequency_eV": 1.75, "rms_fermi_velocity_1e5_m_per_s": 2.0, "resistivity_times_mean_free_path_1e-16_ohm_m2": 36.8, "lowest_plasma_frequency_eV": 1.15, "highest_plasma_frequency_eV": 1.99, "resistivity_times_mean_free_path_along_best_axis_1e-16_ohm_m2": 29.8, "resistivity_times_mean_free_path_along_worst_axis_1e-16_ohm_m2": 69.6, "spin_polarisation_of_current_percent": -3}, "structure": {"cell": {"a": 8.101, "c": 14.588}, "sites": [["La", "4c", 0, 0, 0], ["La", "16l", 0.1771, 0.6771, 0.1509], ["Ga", "4a", 0, 0, 0.25], ["Ga", "8h", 0.3859, 0.8859, 0]], "relaxed_in": "r²SCAN", "starting_structure": "a calculated one from the Open Quantum Materials Database"}, "ground_state": {"method": "r²SCAN", "program": "dft", "energy_above_hull_meV_per_atom": 17, "magnetic_order": "ferromagnetic", "kind_of_order_is_decided_in_this_method": false}, "notes_on_the_results": {"notes": ["The plasma frequency is 1.99 eV in the ab plane and 1.15 along c, with a root mean square of 1.75.", "The resistivity times λ is 29.8 × 10⁻¹⁶ Ω m² in the ab plane and 69.6 along c, with a harmonic mean of 36.8.", "The mean plasma frequency is 1.22 eV for the majority spin and 1.26 eV for the minority spin, which add in squares. In these sums the two spins have 0.47 and 0.40 states per eV and atom, with root-mean-square velocities of 1.90 and 2.12 × 10⁵ m/s. With one relaxation time, the current's spin polarisation is 3%, in favour of the minority spin.", "The remaining notes are on the crystal's structure and ground state.", "The crystal lies 17 meV per atom above another structure of this formula, a measured one (COD 1528254) in space group P4/ncc.", "The magnetic order is undecided, since a rougher run with opposed spins, which are slight within the atomic spheres, ended near or below parallel spins and wasn't followed up. DFT often gives a metal weak moments that the real one lacks, so this one's may not be real."]}, "run_times": {"this_property": ["r²SCAN single point with band energies, 10 runs (16 atoms, 200 k-points, spin-polarised): from 51 s (bands at 50 k-points) to 5.6 min (bands at 320 k-points) on 16 vCPUs (Intel Xeon), summing to 29 min.", "BoltzTraP2, band interpolation and Boltzmann transport, 5 runs (16 atoms): from 4 s (25 bands, 114 irreducible k-points) to 13 s (25 bands, 728 irreducible k-points) on 4 vCPUs (AMD EPYC), summing to 32 s.", "Together these used 7.7 vCPU-hours."]}}